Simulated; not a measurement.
{"material": "Pd(111) on B-ended TiB₂(0001) (aluminium diboride structure)", "family": "metal films on ceramics with which they would react", "design": {"metal": "Pd(111)", "substrate": "TiB2(0001):B"}, "interface": "Pd(111) on B-ended TiB₂(0001) (aluminium diboride structure)", "metal_structure": "fcc", "model": "A clean film on a clean face, at 0 K. It is strained to a common cell with at least six of its atoms to a layer, and never to a smaller one or a multiple of that, even where the two lattices match, so it usually meets the face at many different sites. The work of adhesion is the work to part them, or twice the metal's surface energy if that is less. The contact angle follows from it by the Young–Dupré equation.", "method": "r²SCAN+rVV10 with PAW at 450 eV, in the DFT code. The learned potential PET-MAD searched for the face's reconstruction and the film's placing, and DFT relaxed the lowest that it found, with the ceramic's lower half held and the film's outer layers rigid. There is no dipole correction. Each material's crystal and surface energy, and an insulator's band edges, were calculated once beforehand, and aren't among this design's timed runs.", "check_against_measurements": {"summary": "This method failed its check. On 45 pairs that would react, changes in the work of adhesion were 1.3 J/m² from those of liquid drops, mostly read at second hand, where 0.45 was allowed and predicting none gives 0.94. Under half of the large changes had the right sign. The drops' works were divided by 0.78, for temperature. A real drop lies on the products of its reaction, while this film lies on the unreacted crystal. The angle was not scored, and the height and any barrier are unchecked.", "properties": {}}, "known_limit": "The work to part is the strained film's, while the metal's surface energy is the unstrained one. The contact angle, the cap on the work of adhesion and any interface energy therefore mix the two, and may be biased where the strain changes the film's area by over 5%, as it does in this cell. The size of that bias wasn't calculated.", "work_of_adhesion_J_per_m2": 3.78, "work_to_part_J_per_m2": 4.51, "work_to_part_before_sides_relax_J_per_m2": 4.65, "work_to_part_by_PET_MAD_J_per_m2": 3.52, "given_back_as_sides_relax_J_per_m2": {"film": 0.08, "ceramic": 0.06}, "contact_angle_degrees": 0, "metal_surface_energy_J_per_m2": 1.89, "ceramic_surface_energy_mean_of_both_faces_J_per_m2": 4.68, "first_layer_above_highest_ceramic_atom_angstrom": 1.94, "first_layer_to_nearest_ceramic_atom": {"Pd–Ti": {"least_angstrom": 3.06, "mean_angstrom": 3.7, "film_atoms": 9, "film_atoms_near_the_least": 1, "near_means_within_angstrom": 0.35}, "Pd–B": {"least_angstrom": 2.09, "mean_angstrom": 2.21, "film_atoms": 9, "film_atoms_near_the_least": 9, "near_means_within_angstrom": 0.35}}, "in_the_top_angstrom_of_a_cell_of_the_bare_face": "2 B", "area_angstrom2": 55.4, "film_principal_strains": [-0.0313, -0.0313], "angle_as_laid_between_film_shortest_in_plane_bond_and_face_shortest_repeat_degrees": 19.1, "k_mesh": [4, 4, 1], "structure_relaxed_by_PET_MAD": {"cell_angstrom": [[-7.556, 2.618, 0.0], [1.511, -7.853, 0.0], [0.0, 0.0, 27.873]], "elements": ["Ti", "Ti", "Ti", "Ti", "Ti", "Ti", "Ti", "B", "B", "B", "B", "B", "B", "B", "B", "B", "B", "B", "B", "B", "B", "Ti", "Ti", "Ti", "Ti", "Ti", "Ti", "Ti", "B", "B", "B", "B", "B", "B", "B", "B", "B", "B", "B", "B", "B", "B", "Ti", "Ti", "Ti", "Ti", "Ti", "Ti", "Ti", "B", "B", "B", "B", "B", "B", "B", "B", "B", "B", "B", "B", "B", "B", "Pd", "Pd", "Pd", "Pd", "Pd", "Pd", "Pd", "Pd", "Pd", "Pd", "Pd", "Pd", "Pd", "Pd", "Pd", "Pd", "Pd", "Pd", "Pd", "Pd", "Pd", "Pd", "Pd", "Pd", "Pd", "Pd", "Pd", "Pd", "Pd", "Pd", "Pd", "Pd", "Pd", "Pd", "Pd", "Pd"], "positions_angstrom": [[-3.022, -5.235, 5.5], [-4.534, -2.617, 5.5], [-6.045, 0.0, 5.5], [0.0, -5.235, 5.5], [-1.511, -2.617, 5.5], [-3.022, 0.0, 5.5], [-6.045, -5.235, 5.5], [-3.022, -3.49, 7.03], [-4.534, -0.872, 7.03], [-6.045, 1.745, 7.03], [0.0, -3.49, 7.03], [-1.511, -0.872, 7.03], [-1.511, -6.108, 7.03], [-6.045, -3.49, 7.03], [-1.511, -4.363, 7.03], [-3.022, -1.745, 7.03], [-4.534, 0.873, 7.03], [-6.045, -1.745, 7.03], [0.0, -1.745, 7.03], [0.0, -6.98, 7.03], [-4.534, -4.363, 7.03], [-3.022, -5.235, 8.648], [-4.534, -2.618, 8.648], [-6.045, -0.0, 8.648], [-0.0, -5.235, 8.648], [-1.511, -2.618, 8.648], [-3.022, -0.0, 8.648], [0.0, 0.0, 8.648], [-3.021, -3.491, 10.261], [-4.532, -0.873, 10.254], [-6.045, 1.746, 10.258], [0.001, -3.49, 10.261], [-1.508, -0.873, 10.258], [-1.51, -6.108, 10.261], [-6.045, -3.492, 10.258], [-1.51, -4.362, 10.253], [-3.021, -1.744, 10.259], [-4.533, 0.873, 10.259], [-6.044, -1.745, 10.259], [0.002, -1.743, 10.257], [0.003, -6.982, 10.258], [-4.535, -4.363, 10.257], [-3.02, -5.234, 11.885], [-4.532, -2.617, 11.884], [-6.043, 0.0, 11.883], [0.001, -5.235, 11.885], [-1.508, -2.618, 11.884], [-3.02, 0.001, 11.883], [0.002, 0.0, 11.909], [-3.007, -3.487, 13.45], [-4.532, -0.873, 13.361], [-6.025, 1.733, 13.419], [-0.002, -3.504, 13.447], [-1.53, -0.886, 13.417], [-1.52, -6.099, 13.446], [-6.045, -3.469, 13.417], [-1.509, -4.363, 13.363], [-3.032, -1.747, 13.437], [-4.526, 0.861, 13.442], [-6.038, -1.736, 13.44], [0.001, -1.77, 13.42], [-0.02, -6.97, 13.421], [-4.512, -4.351, 13.42], [-6.046, -5.234, 14.904], [-7.091, -0.001, 15.46], [-11.091, -3.527, 15.452], [-6.513, -2.604, 15.451], [-12.092, 1.746, 15.491], [-8.549, -4.328, 15.457], [-11.567, -0.904, 15.46], [-9.603, 0.899, 15.452], [-9.068, -1.743, 15.492], [-7.541, -5.516, 17.747], [-8.574, -0.28, 17.812], [-5.047, -6.388, 17.751], [-8.045, -2.899, 17.811], [-6.047, -1.151, 17.803], [-10.063, -4.651, 17.803], [-5.539, -3.791, 17.752], [-11.086, 0.577, 17.803], [-10.577, -2.047, 17.813], [-10.574, 2.044, 20.126], [-10.071, -0.574, 20.126], [-8.056, 1.171, 20.126], [-9.567, -3.191, 20.126], [-7.552, -1.446, 20.126], [-5.537, 0.299, 20.126], [-7.048, -4.064, 20.126], [-5.033, -2.319, 20.126], [-4.529, -4.936, 20.126], [-6.041, -5.227, 22.373], [-7.048, 0.008, 22.373], [-11.078, -3.482, 22.373], [-6.544, -2.61, 22.373], [-12.086, 1.753, 22.373], [-8.559, -4.355, 22.373], [-11.582, -0.865, 22.373], [-9.567, 0.88, 22.373], [-9.063, -1.737, 22.373]]}, "structure_relaxed_by_DFT": {"cell_angstrom": [[-7.556, 2.618, 0.0], [1.511, -7.853, 0.0], [0.0, 0.0, 27.873]], "elements": ["Ti", "Ti", "Ti", "Ti", "Ti", "Ti", "Ti", "B", "B", "B", "B", "B", "B", "B", "B", "B", "B", "B", "B", "B", "B", "Ti", "Ti", "Ti", "Ti", "Ti", "Ti", "Ti", "B", "B", "B", "B", "B", "B", "B", "B", "B", "B", "B", "B", "B", "B", "Ti", "Ti", "Ti", "Ti", "Ti", "Ti", "Ti", "B", "B", "B", "B", "B", "B", "B", "B", "B", "B", "B", "B", "B", "B", "Pd", "Pd", "Pd", "Pd", "Pd", "Pd", "Pd", "Pd", "Pd", "Pd", "Pd", "Pd", "Pd", "Pd", "Pd", "Pd", "Pd", "Pd", "Pd", "Pd", "Pd", "Pd", "Pd", "Pd", "Pd", "Pd", "Pd", "Pd", "Pd", "Pd", "Pd", "Pd", "Pd", "Pd", "Pd", "Pd"], "positions_angstrom": [[-3.022, -5.235, 5.5], [-4.534, -2.617, 5.5], [-6.045, 0.0, 5.5], [0.0, -5.235, 5.5], [-1.511, -2.617, 5.5], [-3.022, 0.0, 5.5], [-6.045, -5.235, 5.5], [-3.022, -3.49, 7.03], [-4.534, -0.872, 7.03], [-6.045, 1.745, 7.03], [0.0, -3.49, 7.03], [-1.511, -0.872, 7.03], [-1.511, -6.108, 7.03], [-6.045, -3.49, 7.03], [-1.511, -4.363, 7.03], [-3.022, -1.745, 7.03], [-4.534, 0.873, 7.03], [-6.045, -1.745, 7.03], [0.0, -1.745, 7.03], [0.0, -6.98, 7.03], [-4.534, -4.363, 7.03], [-3.022, -5.235, 8.648], [-4.534, -2.618, 8.648], [-6.045, 0.0, 8.648], [0.0, -5.235, 8.648], [-1.511, -2.618, 8.648], [-3.022, 0.0, 8.648], [0.0, 0.0, 8.648], [-3.023, -3.49, 10.253], [-4.534, -0.872, 10.253], [-6.045, 1.747, 10.253], [-0.0, -3.489, 10.253], [-1.51, -0.872, 10.253], [-1.511, -6.107, 10.254], [-6.046, -3.49, 10.253], [-1.511, -4.362, 10.254], [-3.022, -1.745, 10.254], [-4.534, 0.873, 10.254], [-6.045, -1.745, 10.254], [0.001, -1.744, 10.253], [0.001, -6.981, 10.252], [-4.535, -4.362, 10.253], [-3.028, -5.23, 11.869], [-4.539, -2.621, 11.869], [-6.046, 0.008, 11.869], [0.0, -5.242, 11.868], [-1.504, -2.614, 11.869], [-3.015, -0.002, 11.869], [0.0, 0.001, 11.87], [-3.013, -3.485, 13.441], [-4.534, -0.872, 13.361], [-6.031, 1.739, 13.412], [0.0, -3.499, 13.44], [-1.524, -0.88, 13.411], [-1.519, -6.101, 13.44], [-6.045, -3.474, 13.412], [-1.51, -4.362, 13.368], [-3.029, -1.745, 13.435], [-4.529, 0.868, 13.435], [-6.042, -1.738, 13.433], [-0.0, -1.76, 13.415], [-0.013, -6.971, 13.414], [-4.518, -4.354, 13.414], [-6.046, -5.232, 14.932], [-7.079, 0.0, 15.427], [-11.088, -3.514, 15.421], [-6.523, -2.602, 15.422], [-12.09, 1.751, 15.453], [-8.552, -4.336, 15.426], [-11.574, -0.889, 15.425], [-9.594, 0.893, 15.422], [-9.07, -1.742, 15.468], [-7.536, -5.514, 17.7], [-8.572, -0.282, 17.773], [-5.051, -6.389, 17.702], [-8.042, -2.901, 17.773], [-6.047, -1.156, 17.763], [-10.062, -4.65, 17.762], [-5.536, -3.799, 17.702], [-11.08, 0.574, 17.762], [-10.576, -2.049, 17.772], [-10.576, 2.041, 20.069], [-10.072, -0.577, 20.069], [-8.057, 1.168, 20.069], [-9.568, -3.195, 20.069], [-7.553, -1.45, 20.069], [-5.538, 0.295, 20.069], [-7.05, -4.067, 20.069], [-5.035, -2.322, 20.069], [-4.531, -4.94, 20.069], [-6.042, -5.231, 22.315], [-7.05, 0.005, 22.315], [-11.08, -3.486, 22.315], [-6.546, -2.613, 22.315], [-12.087, 1.75, 22.315], [-8.561, -4.358, 22.315], [-11.584, -0.868, 22.315], [-9.568, 0.877, 22.315], [-9.065, -1.74, 22.315]]}, "work_of_adhesion_is_capped": "The calculated work to part is larger than the metal's own work of cohesion, so the work of adhesion is the latter. The work to part is the interface's, and a margin of under about 0.1 J/m² doesn't settle which would break first.", "notes_on_the_results": {"warnings": ["By PET-MAD's energies of known phases, these two would react, by 0.11 eV an atom. This is their contact before any new phase has grown."]}, "run_times": ["search of a film's placings with PET-MAD (99 atoms): 73 s on 16 vCPUs (AMD EPYC).", "r²SCAN+rVV10 relaxation of a slab, 5 runs (36 to 99 atoms): 25 to 251 s each on 16 vCPUs (AMD EPYC, Intel Xeon)."]}